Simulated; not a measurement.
{"formula": "Eu2Au2Sn5", "space_group": "P2_1/m", "property": "orbital make-up of the electronic states", "method": {"name": "r²SCAN, with Löwdin's projections of the states", "program": "our DFT code", "known_error": "In our tests on 61 crystals, our DFT code and VASP agreed within 0.05 eV on a centre and 1 point on a share nine times in ten, but another choice of orbitals often changes a share by 10 to 60% of itself, and typically moves a centre by 0.1 eV, or by 0.3 for an early metal's d and 0.7 for a metal's p."}, "notes": ["Our DFT code projects the states on free atoms' orbitals, made orthogonal by Löwdin's method, and our own script averages over energy, so counts and shares are approximate.", "A shell's centre is the mean energy of the middle 80% of its filled states, over all its element's atoms, and its marks are the means around their 10% and 90% points. Its count includes its share of the bonds, so a formally empty shell has one too.", "Energies are from the Fermi level, and states are counted down to −12 eV, or −17 for Eu 5d, Sn 5s and Sn 5p. A shell may have gaps between its marks, so its centre is a mean and needn't be a level. Weight in a distant band can pull a mark far out, and the centre too.", "Densities of states are of both spins, and are converged to about 5%, except beside narrow peaks and in dips. Those at the Fermi level are averaged over about 0.1 eV, so beside a steep edge they take in its tail.", "The rest of the states lies in shells that aren't named, such as most elements' outer s, or in no orbital, as between the atoms. Most metals' empty p shells aren't projected on, so their neighbours' counts and shares take in part of that weight.", "The d shell of Eu is wide enough to take in part of the neighbours' states, so its weight in the filled states and at the Fermi level can be too high.", "These states are calculated without spin–orbit coupling, which would split Au 5d, Eu 4f and Sn 5p.", "The remaining notes are on the crystal's structure and ground state.", "So a metal's formation energy can be about 0.1 eV too high for each Sn atom, as our fit to measured intermetallics also finds, with a wide scatter. That changes its energy above the hull only where elemental Sn is a competing phase.", "r²SCAN can choose the wrong magnetic order in a metal."], "caution": "The crystal's structure or ground state is in some doubt; see the notes after the results.", "structure": {"cell": {"a": 9.506, "b": 4.602, "c": 10.451, "beta": 91.64}, "sites": [["Eu", "2e", 0.0988, 0.25, 0.2522], ["Eu", "2e", 0.6369, 0.25, 0.2539], ["Au", "2e", 0.1498, 0.25, 0.8745], ["Au", "2e", 0.8229, 0.25, 0.5274], ["Sn", "2e", 0.1068, 0.25, 0.6155], ["Sn", "2e", 0.3825, 0.25, 0.4846], ["Sn", "2e", 0.3969, 0.25, 0.0205], ["Sn", "2e", 0.6315, 0.25, 0.74], ["Sn", "2e", 0.8681, 0.25, 0.9767]], "relaxed_in": "r²SCAN", "starting_structure": "a measured one from the Crystallography Open Database"}, "values": {"filled_shells": {"Eu 5d": {"electrons_per_atom": 1.8, "centre_eV": -3.28, "lower_mark_eV": -8.4, "upper_mark_eV": -0.5}, "Eu 4f": {"electrons_per_atom": 6.9, "centre_eV": -0.42, "lower_mark_eV": -0.6, "upper_mark_eV": -0.3}, "Au 5d": {"electrons_per_atom": 9.6, "centre_eV": -5.15, "lower_mark_eV": -6.1, "upper_mark_eV": -3.9}, "Sn 5s": {"electrons_per_atom": 1.5, "centre_eV": -7.17, "lower_mark_eV": -9.8, "upper_mark_eV": -2.3}, "Sn 5p": {"electrons_per_atom": 2.6, "centre_eV": -3.01, "lower_mark_eV": -7.1, "upper_mark_eV": -0.6}}, "states_at_the_fermi_level_per_eV_per_atom": 0.45, "mean_states_per_eV_per_atom_in_ranges_from_the_fermi_level": {"−1.5 to 0 eV": 1.46, "−0.3 to 0 eV": 0.86, "0 to 0.3 eV": 0.38, "0 to 1.5 eV": 0.39}, "shares_at_the_fermi_level_percent": {"Sn 5p": 40, "Eu 4f": 26, "Eu 5d": 17, "Sn 5s": 7, "Au 5d": 4, "the rest": 6}, "states_at_the_fermi_level_per_eV_per_atom_of_its_element": {"Eu 5d": 0.34, "Eu 4f": 0.53, "Au 5d": 0.078, "Sn 5s": 0.061, "Sn 5p": 0.32}}, "ground_state": {"method": "r²SCAN", "program": "our DFT code", "energy_above_hull_meV_per_atom": 22, "magnetic_order": "antiferromagnetic", "kind_of_order_is_decided_in_this_method": false}, "notes_on_the_results": {"notes": ["Within 1.5 eV of the Fermi level the density of states, per eV and atom and averaged over about 0.1 eV, is highest (6.13) at −0.40 eV. It stays above half of that from −0.53 to −0.28 eV. Within 1.5 eV of the Fermi level it is lowest (0.31) at +0.40 eV.", "The remaining notes are on the crystal's structure and ground state.", "The magnetic order is undecided, since the lowest states are too close to rank with confidence.", "Spin–orbit coupling takes the ground state's density of states at the Fermi level from 0.45 to 0.55 per eV per atom."]}, "run_times": {"this_property": ["Our DFT code, r²SCAN single point with density of states (36 atoms, 100 k-points, 448-point k-mesh for the density of states, spin-polarised): 23 min on 16 vCPUs (AMD EPYC)."]}}